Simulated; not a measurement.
{"formula": "Ba3MgSn2", "space_group": "Ibam", "property": "effective masses", "method": {"name": "r²SCAN without spin–orbit coupling or phonons, as the bare bands' conductivity masses, averaged over each edge's carriers at 300 K", "program": "The DFT code and BoltzTraP2 26.3.1", "known_error": "In our tests against HSE06 with spin–orbit coupling, r²SCAN's mean masses were 8% off for the electrons of 12 semiconductors and 13% off for the holes of nine, which were mostly too light."}, "notes": ["A carrier's mass is the harmonic mean over directions.", "The distance to the next band is the least at one k-point, among the states within 0.1 eV of the edge."], "caution": "The crystal's structure or ground state is in some doubt; see the notes after the results.", "structure": {"cell": {"a": 8.237, "b": 16.09, "c": 7.333}, "sites": [["Ba", "4a", 0, 0, 0.25], ["Ba", "8j", 0.1884, 0.3229, 0], ["Mg", "4b", 0.5, 0, 0.25], ["Sn", "8j", 0.2116, 0.6091, 0]], "relaxed_in": "r²SCAN", "starting_structure": "a calculated one from the Alexandria database"}, "values": {"electron_mass_mₑ": 0.36, "electron_masses_by_direction_mₑ": {"along a": 0.26, "along c": 0.27, "along b": 1.3}, "electron_density_of_states_mass_mₑ": 0.42, "effective_density_of_conduction_states_at_300_K_per_cm3": 6.8e+18, "conduction_bottom_at": "Γ", "distance_to_the_next_conduction_band_eV": 0.31, "hole_mass_mₑ": 0.82, "hole_masses_by_direction_mₑ": {"along c": 0.54, "along a": 0.81, "along b": 1.8}, "hole_density_of_states_mass_mₑ": 1.0, "effective_density_of_valence_states_at_300_K_per_cm3": 2.6e+19, "valence_top_at": "Γ", "distance_to_the_next_valence_band_eV": 0.04}, "ground_state": {"method": "r²SCAN", "program": "dft", "energy_above_hull_meV_per_atom": 82, "magnetic_order": "none"}, "notes_on_the_results": {"notes": ["The remaining notes are on the crystal's structure and ground state.", "In r²SCAN, a gap as narrow as this crystal's is often half the real one, or less."]}, "run_times": {"this_property": ["r²SCAN single point with band energies (12 atoms, 48 k-points, bands at 26 k-points): 26 s on 4 vCPUs (AMD EPYC).", "r²SCAN single point with band energies, 5 runs (12 atoms, 48 k-points): from 22 s (bands at 136 k-points) to 34 s (bands at 320 k-points) on 16 vCPUs (AMD EPYC), summing to 2.5 min.", "BoltzTraP2, band interpolation and Boltzmann transport (12 atoms, 6 bands, 549 irreducible k-points): 15 s on 4 vCPUs (AMD EPYC).", "Together these used 42 vCPU-minutes."]}}